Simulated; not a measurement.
{"formula": "LaYNpO6", "space_group": "P-31c", "property": "orbital make-up of the electronic states", "method": {"name": "r²SCAN+U (U = 1 eV on Np), with Löwdin's projections of the states", "program": "dft", "known_error": "We haven't tested it with a U on an f shell, and without a U another choice of orbitals often changes a share by 10 to 60% of itself, and typically moves a centre by 0.1 eV, or by 0.3 for an early metal's d and 0.7 for a metal's p."}, "notes": ["The DFT code projects the states on free atoms' orbitals, made orthogonal by Löwdin's method, and our own script averages over energy, so counts and shares are approximate.", "A shell's centre is the mean energy of the middle 80% of its filled states, over all its element's atoms, and its marks are the means around their 10% and 90% points. Its count includes its share of the bonds, so a formally empty shell has one too.", "What a shell has below the lowest energy that is counted, as in the 2s bands of N, O and F, is left out, so its count can be short.", "Energies are from the valence-band top, and states are counted down to −12 eV. A shell may have gaps between its marks, so its centre is a mean and needn't be a level. Weight in a distant band can pull a mark far out, and the centre too.", "The U lowers the filled states of the shell that it acts on and raises the empty ones, so these figures depend on its size.", "In reality the 5f states of Np are much changed by spin–orbit coupling and by correlation, which are left out, so their figures are only a rough guide.", "The shares of the highest filled and the lowest empty state are means over any states that are degenerate with them. Those within 0.3 eV can differ, since a flatter band nearby can outweigh that state.", "The rest of the states lies in shells that aren't named, such as most elements' outer s, or in no orbital, as between the atoms. Most metals' empty p shells aren't projected on, so their neighbours' counts and shares take in part of that weight.", "The d shells of La, Y and Np are wide enough to take in part of the neighbours' states, so their weight in the filled states can be too high.", "The f shell of La is empty in the free atom, so its count is mixed in from other states, and its weight in the filled states depends much on the projection.", "The remaining notes are on the crystal's structure and ground state.", "The ground state's moments on neptunium are the spins alone, without the orbital moments that spin–orbit coupling brings. The real moments on neptunium, and their order, may be quite different, or they may vanish.", "With spin–orbit coupling a gap in r²SCAN+U is usually too narrow, so it needn't be nearer the real one than the gap without.", "r²SCAN+U can choose the wrong magnetic order, or give one to a crystal that really has none."], "caution": "The crystal's structure or ground state is in some doubt; see the notes after the results.", "values": {"filled_shells": {"La 5d": {"electrons_per_atom": 1.0, "centre_eV": -2.5, "lower_mark_eV": -3.5, "upper_mark_eV": -0.9}, "La 4f": {"electrons_per_atom": 0.2, "centre_eV": -1.55, "lower_mark_eV": -2.9, "upper_mark_eV": -0.6}, "Y 4d": {"electrons_per_atom": 1.1, "centre_eV": -2.35, "lower_mark_eV": -3.4, "upper_mark_eV": -0.9}, "Np 6d": {"electrons_per_atom": 1.6, "centre_eV": -3.1, "lower_mark_eV": -3.6, "upper_mark_eV": -2.1}, "Np 5f": {"electrons_per_atom": 3.5, "centre_eV": -1.34, "lower_mark_eV": -2.6, "upper_mark_eV": -0.2}, "O 2p": {"electrons_per_atom": 4.7, "centre_eV": -1.94, "lower_mark_eV": -3.3, "upper_mark_eV": -0.6}}, "shares_within_0.3_eV_of_the_valence_band_top_percent": {"Np 5f": 64, "O 2p": 33, "the rest": 2}, "shares_within_0.3_eV_of_the_conduction_band_bottom_percent": {"Np 5f": 83, "O 2p": 11, "La 5d": 2, "Y 4d": 1, "La 4f": 1, "the rest": 1}, "shares_of_the_highest_filled_state_percent": {"O 2p": 63, "Np 5f": 33, "the rest": 3}, "shares_of_the_lowest_empty_state_percent": {"Np 5f": 85, "O 2p": 8, "Y 4d": 3, "La 5d": 2, "the rest": 1}, "other_spins_edge_below_the_valence_band_top_eV": 0.17, "other_spins_edge_above_the_conduction_band_bottom_eV": 0.11, "top_and_bottom_have_opposite_spins": false}, "structure": {"cell": {"a": 5.783, "c": 9.845}, "sites": [["La", "2b", 0, 0, 0], ["Y", "2c", "1/3", "2/3", 0.25], ["Np", "2d", "2/3", "1/3", 0.25], ["O", "12i", 0.0252, 0.3686, 0.6384]], "relaxed_in": "r²SCAN+U (U = 1 eV on Np)", "starting_structure": "a calculated one from the Alexandria database"}, "ground_state": {"method": "r²SCAN+U", "program": "dft", "energy_above_hull_meV_per_atom": 56, "magnetic_order": "ferromagnetic", "kind_of_order_is_decided_in_this_method": false}, "notes_on_the_results": {"notes": ["The remaining notes are on the crystal's structure and ground state.", "The magnetic order is undecided, since the lowest states are too close to rank with confidence.", "The gap depends on the order: in r²SCAN+U and on the same k-points, another state, with opposed spins and no net moment, has a gap that is 0.09 eV wider.", "The electrons with a U may settle in several states, and this is the lowest that a search found in this cell."]}, "run_times": {"this_property": ["r²SCAN+U single point with density of states (18 atoms, 75 k-points, 726-point k-mesh for the density of states, spin-polarised): 56 s on 16 vCPUs (Intel Xeon)."]}}